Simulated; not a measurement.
{"formula": "Mg2SnSiN4", "space_group": "I-42m", "property": "vacancy", "of": {"defect": "Sn vacancy", "charge": 0}, "method": {"name": "r²SCAN supercell, relaxed in a fixed cell", "program": "dft", "known_error": "In 25 pure metals the vacancy's energy was 0.3 eV from the measured one on average and up to 1.1 eV off, and five vacancies other than O's in compounds with a gap were 0.2 to 1.1 eV too low; no alloy or metallic compound was checked, and of magnetic compounds only two oxides, whose O vacancies were 0.3 and 0.9 eV too high."}, "notes": ["It is in a supercell of 80 atoms that repeats every 10.1 Å.", "In the compound the chemical potential of Sn is at most its element's, and wherever it is lower, the vacancy costs less by as much.", "Only the neutral defect was calculated, though in a crystal with a gap a charged one may cost less.", "The values leave out spin–orbit coupling.", "The remaining notes are on the crystal's structure and ground state.", "The gap in r²SCAN is typically 20 to 30% too narrow, by our tests."], "structure": {"cell": {"a": 4.511, "c": 9.482}, "sites": [["Mg", "4d", 0, 0.5, 0.25], ["Sn", "2a", 0, 0, 0], ["Si", "2b", 0, 0, 0.5], ["N", "8i", 0.2196, 0.2196, 0.3866]], "relaxed_in": "r²SCAN", "starting_structure": "a calculated one from the Alexandria database"}, "values": {"formation_energy_with_its_atom_put_in_its_element_eV": 6.67, "the_same_with_no_atom_moved_eV": 7.89, "element_as": "grey Sn (space group Fd-3m)", "change_of_net_moment_muB": 0.0}, "ground_state": {"method": "r²SCAN", "program": "dft", "energy_above_hull_meV_per_atom": 74, "magnetic_order": "none"}, "notes_on_the_results": {"notes": ["Relaxing moves the nearest atoms: 4 N by 0.35 Å outwards.", "Some of its spins oppose each other, with up to 0.5 μB on one atom. The crystal's gap in r²SCAN is 1.82 eV, and the vacancy leaves 4.0 empty states in it, about 1.2 eV above the valence band.", "A learned potential (PET-OMat) gave DFT its first guess. It also pushed the atoms around this vacancy to look for other minima, and the lowest that it reached in that way led DFT to a higher form. From the undistorted crystal, DFT reached the same energy. Five further starting structures for DFT had a new bond or two between the vacancy's anions, or one anion moved into the empty site. Those gave no clearly lower form. Also relaxed: the same site from a starting structure with bonded anions, 1.21 eV higher (its largest move is N's 2.58 Å, its shortest new contact is N–N at 1.31 Å and its highest filled level lies about 0.8 eV above the valence band); the same site from a pushed guess, 1.24 eV higher (its largest move is N's 2.57 Å, its shortest new contact is N–N at 1.31 Å and its highest filled level lies about 0.8 eV above the valence band); the same site from a starting structure with an anion in the empty site, 1.26 eV higher (its largest move is N's 2.58 Å, its shortest new contact is N–N at 1.31 Å and its highest filled level lies about 0.8 eV above the valence band); the same site from a starting structure with bonded anions, 1.92 eV higher; the same site from a starting structure with bonded anions, 4.28 eV higher; the same site from a starting structure with bonded anions, 4.43 eV higher."]}, "run_times": {"this_property": ["The learned potential PET-OMat, relaxations of a supercell with a vacancy (79 atoms, 1 defect position): 57 s on 16 vCPUs (AMD EPYC).", "r²SCAN relaxation in a fixed cell, 14 runs (8 k-points): from 33 s (79 atoms, 4 steps) to 2.9 min (79 atoms, spin-polarised, 9 steps) on 16 vCPUs (Intel Xeon), summing to 18 min.", "r²SCAN single point, 22 runs (79 atoms, spin-polarised): from 30 s (8 k-points) to 99 s (18 k-points) on 16 vCPUs (Intel Xeon), summing to 18 min.", "r²SCAN single point, 2 runs (8 atoms): 4 s (80 k-points) and 7 s (180 k-points) on 4 vCPUs (AMD EPYC).", "Together these used 9.8 vCPU-hours.", "Its runs, timed or not, include those on the perfect crystal, but not any shared ones behind its element's energy."]}}